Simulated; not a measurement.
{"material": "amorphous SiO₂/largely crystalline HfO₂ with an oxide layer of 75% Po and 25% Ga", "family": "dipole layers between amorphous silica and largely crystalline hafnia", "design": {"dopant": "Po", "codopant": "Ga", "share": 25}, "added_cations_1e14_per_cm2": {"Ga": 1.81, "Po": 5.44}, "method": "Learned potentials made this structure. NEP89 quenched the two films, and PET-MAD relaxed them, and then, with every mass set to 25 u, melted the middle of the stack at 5000 K, held it at 3200 K for 4.5 ps, cooled it to 1400 K in 9 ps and then to 100 K, and relaxed it. r²SCAN at 500 eV (PAW, Γ point, dipole correction) then relaxed it for up to 12 steps, towards 0.12 eV/Å. Atoms tagged 0 stayed where the potentials put them, and those tagged 2 moved as one body. The undoped stacks' and crystalline oxides' values were calculated beforehand in the DFT code, with the same PAW files. A threshold shift is the vacuum step of a blank, which is the same stack with a layer of HfO₂, less this stack's.", "check_against_measurements": "This method missed its check: for six elements, differences between mean shifts were 0.32 V off, where 0.25 was allowed and predicting no change gives 0.44. That supports a large change's direction, and not its size. The other quantities are unchecked. No measured shift was compared for Ga. No measured shift was compared for Po.", "limits": "There is no silicon channel, gate metal or fixed charge, and the layer was put at the interface by hand. The potentials have no explicit long-range electrostatics. PET-MAD's energies favour large dipoles more than r²SCAN's do, so it probably exaggerates differences between layers. The slab's free faces can set its gap. The melt's height is fixed by an assumed volume for each oxide, which the added thickness mostly repeats.", "note": "This is one small glass. Its step scatters from glass to glass by 0.6 to 1.2 V, depending on the layer, so only the mean of many is a prediction. A state's shares are as the DFT code divides it among the atoms, and another division would give other shares.", "zero_of_the_shifts": "The blank only adds HfO₂ to HfO₂, which should shift nothing, yet its vacuum step lies 0.26 ± 0.05 V from that of the stack with no layer, for an unknown cause. So the zero of these shifts is unsure by about that much, and those from the blank were mostly more negative than the measured ones.", "threshold_shift_of_all_cells_V": {"mean": -0.705, "standard_error": 0.066, "cells": 123, "mean_from_the_stack_with_no_layer": -0.446}, "r2SCAN": {"vacuum_step_hafnia_less_silica_eV": -0.248, "slab_gap_eV": 2.792, "highest_filled_state_shares": {"Si": 0.0, "O": 0.95, "Hf": 0.04, "Ga": 0.0, "Po": 0.0}, "lowest_empty_state_shares": {"Si": 0.02, "O": 0.45, "Hf": 0.01, "Ga": 0.0, "Po": 0.52}, "threshold_shift_V": -0.604, "largest_force_left_eV_per_angstrom": 0.202, "dopants": {"Ga": {"effective_coordination_number": 4.86, "oxygen_bond_angstrom": 1.919, "share_of_its_oxygens_on_Si": 0.2, "share_of_its_oxygens_on_Hf": 0.7}, "Po": {"effective_coordination_number": 3.3, "oxygen_bond_angstrom": 2.053, "share_of_its_oxygens_on_Si": 0.39, "share_of_its_oxygens_on_Hf": 0.33}}, "Si_O_Si_bridges": 43, "oxygens_on_one_Si": 10, "O_O_bonds": 0}, "structure_from_the_learned_potentials": {"cell_angstrom": [10.5, 10.5, 29.0], "elements": "Si O Si O O O O O O Si O O O O Si Si O Si O Si O O O O Si O Si Si O O Si O O Si Si Si O O O Si O Si O O O Si Si Si Si O O O O O O O O O O O Si Si O O Si O O Si O O O O O O O Hf Hf O O Hf O O O Hf O O Hf O Hf O O Hf O Hf O O Hf Hf O O Hf O O Hf O O O O Hf Hf Hf O O O O O Hf O Hf O O O O O O O O Hf Hf O O O Hf Hf Hf O O O O O O Hf Hf O Ga O Po O Po O O O O O O O O O O O Ga Po Po Po O O Po", "tags": "00010100001101010001111001111001111101100101001000011001000111011110001111212111112121212121211111221211212122221112212222211211122122121222122211111111111111111111111", "positions_angstrom": [[9.522, 5.212, 6.396], [1.116, 10.161, 7.606], [8.882, 2.516, 6.389], [2.29, 9.728, 11.823], [2.77, 6.05, 5.563], [8.423, 2.739, 12.633], [8.828, 3.955, 5.612], [6.67, 3.954, 8.962], [2.35, 8.626, 5.681], [1.227, 9.735, 6.017], [10.001, 0.929, 18.06], [5.449, 3.37, 14.446], [7.623, 1.512, 6.122], [4.744, 10.473, 11.207], [9.323, 7.994, 6.336], [3.372, 4.396, 9.138], [2.025, 3.406, 5.301], [4.542, 7.228, 8.846], [2.175, 1.933, 7.352], [3.18, 0.301, 10.956], [8.314, 0.858, 10.814], [0.809, 1.775, 9.568], [0.46, 2.856, 11.889], [5.944, 7.46, 8.028], [6.15, 8.318, 6.648], [4.892, 8.829, 19.337], [8.934, 5.712, 11.298], [10.273, 7.934, 9.429], [2.876, 0.23, 9.362], [8.635, 5.38, 7.764], [1.447, 2.0, 5.894], [6.912, 9.29, 10.12], [6.275, 2.382, 10.92], [7.363, 7.785, 13.067], [9.868, 3.421, 12.92], [1.536, 2.671, 10.741], [1.71, 0.561, 5.174], [4.272, 3.092, 9.399], [0.611, 7.639, 12.912], [3.375, 7.465, 6.132], [9.518, 6.581, 5.553], [7.412, 1.728, 11.869], [7.717, 8.217, 6.228], [4.188, 5.762, 9.5], [3.365, 7.484, 7.757], [2.111, 4.739, 6.277], [3.073, 0.305, 15.584], [8.258, 4.146, 8.739], [6.875, 0.624, 7.288], [3.033, 4.495, 7.573], [9.944, 7.774, 7.842], [2.772, 9.309, 14.983], [8.709, 4.446, 10.275], [5.924, 9.937, 6.74], [8.842, 2.826, 7.987], [9.606, 9.324, 9.922], [4.935, 7.755, 5.676], [0.576, 4.932, 6.776], [10.242, 9.147, 5.647], [0.439, 3.22, 17.804], [8.236, 10.144, 9.744], [5.814, 2.681, 9.405], [5.98, 1.523, 8.28], [9.686, 6.739, 10.326], [5.596, 9.111, 11.019], [9.749, 5.021, 12.542], [7.746, 6.543, 12.034], [1.67, 0.915, 8.504], [10.326, 1.927, 6.017], [8.086, 10.448, 8.133], [2.078, 4.094, 10.111], [1.354, 7.918, 9.842], [6.611, 0.73, 18.273], [8.534, 8.952, 13.017], [1.359, 4.596, 23.822], [1.287, 10.182, 18.493], [8.364, 6.041, 22.292], [3.118, 6.28, 18.215], [10.109, 8.893, 18.257], [10.046, 7.446, 19.691], [3.803, 1.189, 14.341], [3.081, 0.731, 18.57], [6.607, 2.206, 21.816], [10.195, 2.4, 19.645], [1.352, 2.153, 23.759], [6.517, 6.174, 18.007], [3.108, 3.449, 23.398], [5.117, 8.086, 16.307], [6.609, 3.456, 23.402], [8.239, 6.307, 20.12], [4.862, 9.847, 23.818], [3.126, 2.396, 19.724], [10.106, 7.448, 21.801], [3.118, 7.724, 19.658], [8.402, 1.034, 20.148], [1.457, 8.853, 19.994], [8.394, 10.101, 18.566], [6.607, 2.313, 19.658], [6.612, 10.175, 22.005], [8.365, 9.853, 23.816], [8.185, 4.735, 17.995], [3.112, 4.92, 22.006], [8.642, 3.324, 16.626], [6.658, 7.594, 19.6], [10.109, 10.175, 21.995], [1.401, 6.324, 20.12], [3.107, 2.198, 21.81], [7.308, 8.572, 17.751], [4.862, 0.79, 22.296], [10.112, 8.702, 23.384], [1.36, 0.787, 22.284], [10.101, 2.202, 21.805], [2.62, 8.739, 17.734], [6.634, 0.903, 13.028], [4.899, 6.33, 20.114], [8.36, 2.16, 23.768], [4.862, 6.038, 22.295], [4.558, 5.266, 16.315], [3.113, 8.701, 23.388], [6.622, 7.454, 21.81], [3.116, 7.447, 21.806], [3.114, 10.171, 21.998], [4.856, 4.599, 23.826], [10.044, 5.762, 18.494], [4.931, 1.066, 20.178], [1.362, 7.405, 23.754], [8.473, 3.498, 19.601], [1.424, 4.938, 18.459], [10.172, 2.166, 16.221], [8.372, 7.41, 23.767], [6.611, 4.926, 22.013], [4.451, 0.34, 16.522], [8.36, 0.794, 22.29], [1.361, 6.033, 22.288], [4.814, 4.914, 18.474], [4.855, 2.156, 23.772], [3.149, 3.703, 18.112], [4.867, 7.406, 23.765], [8.361, 4.604, 23.823], [10.111, 4.92, 22.002], [10.222, 8.211, 15.498], [6.617, 8.703, 23.394], [10.107, 3.45, 23.394], [1.363, 9.847, 23.809], [6.845, 7.348, 16.403], [4.841, 3.55, 20.013], [10.068, 6.161, 15.164], [8.281, 8.829, 20.085], [10.193, 9.626, 14.045], [1.38, 3.597, 20.057], [1.662, 0.909, 16.135], [6.398, 3.634, 18.085], [5.992, 8.429, 12.42], [9.316, 0.482, 15.306], [4.55, 8.167, 10.168], [1.2, 1.011, 20.132], [1.143, 5.616, 16.314], [2.747, 1.798, 11.402], [3.333, 5.786, 13.801], [10.389, 3.234, 14.429], [4.837, 10.489, 18.442], [3.241, 7.54, 16.113], [3.548, 4.214, 14.96], [2.182, 7.676, 11.745], [7.185, 7.313, 14.564], [8.488, 6.154, 16.447], [5.802, 1.424, 14.889]]}, "structure_after_r2SCAN": {"cell_angstrom": [10.5, 10.5, 29.0], "elements": "Si O Si O O O O O O Si O O O O Si Si O Si O Si O O O O Si O Si Si O O Si O O Si Si Si O O O Si O Si O O O Si Si Si Si O O O O O O O O O O O Si Si O O Si O O Si O O O O O O O Hf Hf O O Hf O O O Hf O O Hf O Hf O O Hf O Hf O O Hf Hf O O Hf O O Hf O O O O Hf Hf Hf O O O O O Hf O Hf O O O O O O O O Hf Hf O O O Hf Hf Hf O O O O O O Hf Hf O Ga O Po O Po O O O O O O O O O O O Ga Po Po Po O O Po", "tags": "00010100001101010001111001111001111101100101001000011001000111011110001111212111112121212121211111221211212122221112212222211211122122121222122211111111111111111111111", "positions_angstrom": [[9.522, 5.212, 6.396], [1.116, 10.161, 7.606], [8.882, 2.516, 6.389], [2.052, 9.871, 11.779], [2.77, 6.05, 5.563], [8.304, 2.746, 12.585], [8.828, 3.955, 5.612], [6.67, 3.954, 8.962], [2.35, 8.626, 5.681], [1.227, 9.735, 6.017], [9.677, 0.754, 17.601], [5.037, 3.144, 14.024], [7.623, 1.512, 6.122], [4.6, 10.483, 11.285], [9.323, 7.994, 6.336], [3.367, 4.42, 9.134], [2.025, 3.406, 5.301], [4.542, 7.228, 8.846], [2.175, 1.933, 7.352], [3.063, 0.384, 11.003], [8.337, 0.887, 10.768], [0.768, 1.786, 9.519], [0.329, 2.958, 11.737], [5.944, 7.46, 8.028], [6.15, 8.318, 6.648], [4.564, 8.614, 18.912], [8.904, 5.734, 11.183], [10.318, 7.932, 9.423], [2.873, 0.292, 9.386], [8.635, 5.38, 7.764], [1.447, 2.0, 5.894], [6.809, 9.418, 10.109], [6.21, 2.329, 10.89], [7.316, 7.784, 12.82], [9.744, 3.449, 12.796], [1.46, 2.739, 10.662], [1.71, 0.561, 5.174], [4.255, 3.11, 9.385], [0.456, 7.633, 12.746], [3.375, 7.465, 6.132], [9.518, 6.581, 5.553], [7.364, 1.684, 11.813], [7.717, 8.217, 6.228], [4.204, 5.769, 9.504], [3.365, 7.484, 7.757], [2.111, 4.739, 6.277], [2.888, -0.207, 15.065], [8.258, 4.146, 8.739], [6.875, 0.624, 7.288], [3.033, 4.495, 7.573], [9.944, 7.774, 7.842], [2.706, 8.838, 14.318], [8.728, 4.405, 10.253], [5.924, 9.937, 6.74], [8.842, 2.826, 7.987], [9.54, 9.26, 9.942], [4.935, 7.755, 5.676], [0.576, 4.932, 6.776], [10.242, 9.147, 5.647], [0.126, 3.044, 17.392], [8.216, 10.139, 9.742], [5.791, 2.689, 9.384], [5.98, 1.523, 8.28], [9.779, 6.654, 10.23], [5.492, 9.172, 10.987], [9.579, 5.061, 12.514], [7.647, 6.601, 11.709], [1.67, 0.915, 8.504], [10.326, 1.927, 6.017], [8.086, 10.448, 8.133], [2.035, 4.144, 10.048], [1.383, 7.962, 9.87], [6.294, 0.574, 17.793], [8.462, 8.942, 12.787], [1.044, 4.353, 23.374], [1.003, 9.969, 17.925], [8.05, 5.798, 21.844], [2.841, 6.074, 17.784], [9.774, 8.708, 17.826], [9.763, 7.277, 19.268], [3.578, 0.847, 13.936], [2.785, 0.55, 18.034], [6.292, 1.963, 21.368], [9.904, 2.175, 19.246], [1.038, 1.91, 23.312], [6.136, 6.0, 17.599], [2.793, 3.206, 22.951], [4.869, 7.703, 15.686], [6.294, 3.213, 22.955], [7.878, 6.045, 19.608], [4.547, 9.604, 23.371], [2.798, 2.146, 19.285], [9.791, 7.205, 21.353], [2.8, 7.512, 19.238], [8.073, 0.798, 19.707], [1.139, 8.631, 19.47], [8.087, 9.899, 18.161], [6.294, 2.1, 19.235], [6.297, 9.932, 21.558], [8.05, 9.61, 23.369], [7.841, 4.674, 17.752], [2.797, 4.677, 21.559], [8.221, 3.315, 16.21], [6.312, 7.402, 19.203], [9.794, 9.932, 21.547], [1.138, 6.114, 19.69], [2.792, 1.956, 21.363], [6.919, 8.443, 17.364], [4.548, 0.547, 21.849], [9.797, 8.459, 22.937], [1.045, 0.544, 21.836], [9.786, 1.959, 21.357], [2.361, 8.502, 17.23], [6.614, 0.778, 12.928], [4.581, 6.103, 19.69], [8.046, 1.917, 23.32], [4.548, 5.795, 21.848], [4.14, 4.976, 15.874], [2.799, 8.458, 22.941], [6.308, 7.211, 21.362], [2.801, 7.204, 21.358], [2.799, 9.928, 21.55], [4.541, 4.356, 23.379], [9.774, 5.544, 18.16], [4.609, 0.819, 19.715], [1.047, 7.162, 23.306], [8.173, 3.257, 19.186], [1.134, 4.74, 18.068], [9.667, 2.145, 15.898], [8.057, 7.167, 23.319], [6.296, 4.683, 21.565], [4.224, -0.113, 16.057], [8.045, 0.551, 21.842], [1.046, 5.79, 21.84], [4.488, 4.672, 18.082], [4.54, 1.913, 23.325], [2.823, 3.474, 17.694], [4.552, 7.163, 23.317], [8.046, 4.361, 23.376], [9.796, 4.677, 21.555], [10.058, 8.232, 15.285], [6.302, 8.46, 22.947], [9.793, 3.207, 22.947], [1.048, 9.604, 23.362], [6.586, 7.174, 16.042], [4.509, 3.307, 19.592], [9.752, 6.211, 14.951], [7.988, 8.582, 19.66], [10.085, 9.649, 13.86], [1.067, 3.371, 19.645], [1.4, 0.215, 15.608], [6.1, 3.468, 17.711], [5.881, 8.412, 12.347], [8.963, 0.447, 14.916], [4.489, 8.227, 10.109], [0.912, 0.767, 19.637], [0.854, 5.541, 15.988], [2.657, 1.908, 11.395], [2.968, 5.541, 13.388], [10.323, 3.206, 14.264], [4.533, 10.265, 18.006], [2.997, 7.149, 15.721], [3.161, 3.948, 14.499], [2.142, 7.81, 11.826], [7.248, 7.158, 14.275], [8.251, 6.143, 16.286], [5.488, 1.26, 14.616]]}, "run_times": ["melt and quench of 2 cells with the learned potential PET-MAD, 64 runs (167 atoms): 2,151 to 11,276 s each on 4 vCPUs (AMD EPYC, Intel Xeon).", "r²SCAN relaxation, 127 runs (167 atoms): 520 to 3,984 s each on 16 vCPUs (AMD EPYC, Intel Xeon).", "HSE06 single point, 4 runs (167 atoms): 663 to 1,108 s each on 16 vCPUs (AMD EPYC, Intel Xeon)."]}